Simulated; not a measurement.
{"formula": "Sr2LaWO6", "space_group": "P-1", "property": "effective masses", "method": {"name": "r²SCAN+U without spin–orbit coupling or phonons, as the bare bands' conductivity masses, averaged over each edge's carriers at 300 K", "program": "The DFT code and BoltzTraP2 26.3.1"}, "notes": ["A carrier's mass is the harmonic mean over directions.", "The distance to the next band is the least at one k-point, among the states within 0.1 eV of the edge.", "Spin–orbit coupling on its heavy atoms can change the masses markedly.", "The moments are held in their order, which a real crystal may have lost at 300 K. Another order, even of nearly the same energy, can halve or double a heavy mass.", "Values are capped at 50 mₑ. A heavier mass is only rough, and the interpolation's noise can make it far too light.", "These masses can depend strongly on the U, and with the same U two codes differed by a quarter in one of our tests. Real carriers in such a crystal may hop as small polarons, which are left out.", "The remaining notes are on the crystal's structure and ground state.", "The gap in r²SCAN+U may be too narrow, but a U on Mo or W can also open a gap in a crystal that is really a metal.", "The magnetic orders were compared without spin–orbit coupling, which is strong on W, and can change which is lowest.", "r²SCAN+U can choose the wrong magnetic order, or give one to a crystal that really has none."], "caution": "Some of these results are doubtful; see the notes after them.", "values": {"electron_mass_mₑ": 1.2, "electron_masses_by_direction_mₑ": {"at 17° from the normal to the ac plane": 0.68, "at 17° from a": 0.98, "along c": "over 50"}, "electron_density_of_states_mass_mₑ": 2.2, "effective_density_of_conduction_states_at_300_K_per_cm3": 8.2e+19, "distance_to_the_next_conduction_band_of_its_spin_eV": 0.31, "hole_mass_mₑ": 10, "hole_masses_by_direction_mₑ": {"at 4° from [1−11]": 6.1, "at 8° from [1−1−1]": 10, "at 9° from [110]": 41}, "hole_density_of_states_mass_mₑ": 7.5, "effective_density_of_valence_states_at_300_K_per_cm3": 5.2e+20, "distance_to_the_next_valence_band_of_its_spin_eV": 0.02}, "structure": {"cell": {"a": 5.881, "b": 6.056, "c": 8.432, "alpha": 90.45, "beta": 90.82, "gamma": 89.92}, "sites": [["Sr", "2i", 0.011, 0.5451, 0.7623], ["Sr", "2i", 0.4854, 0.055, 0.7606], ["La", "1a", 0, 0, 0], ["La", "1h", 0.5, 0.5, 0.5], ["W", "1b", 0, 0, 0.5], ["W", "1e", 0.5, 0.5, 0], ["O", "2i", 0.1, 0.0364, 0.2844], ["O", "2i", 0.169, 0.264, 0.5606], ["O", "2i", 0.2141, 0.3154, 0.9589], ["O", "2i", 0.265, 0.8239, 0.5506], ["O", "2i", 0.3231, 0.7795, 0.9481], ["O", "2i", 0.4016, 0.5396, 0.2362]], "relaxed_in": "r²SCAN+U (U = 3 eV on W)", "starting_structure": "a calculated one from the Alexandria database"}, "ground_state": {"method": "r²SCAN+U", "program": "dft", "energy_above_hull_meV_per_atom": 84, "magnetic_order": "antiferromagnetic"}, "notes_on_the_results": {"notes": ["Electrons: 0.68 mₑ at 17° from the normal to the ac plane, 0.98 at 17° from a and 200 along c, with a harmonic mean of 1.20. Their density-of-states mass, with all bands and valleys, is 2.20 mₑ. At the edge's own wavevector, the next band of its spin lies 0.50 eV higher. Among the states within 0.1 eV of the edge, that vertical distance falls to about 0.31 eV.", "The magnetic cell is twice as large as the crystal's primitive cell. That folds the bands, so the next band can be the same one, brought from another wavevector.", "The remaining notes are on the crystal's structure and ground state.", "The lowest calculated mixture of competing phases rests on the fitted energy of W, with which that metal's compounds are usually off by 0.1 eV for each of its atoms, and seldom by over 0.3. Alloys and other metal-rich compounds of W are left out in r²SCAN+U, and one of them might lower the mixture.", "The ground state's band edges weren't searched for again with spin–orbit coupling, so its gap with that may be too wide."], "on_the_method": {"known_error": "We have no test on magnets or on bands as narrow as its holes', whose masses depend strongly on the functional and the U, and whose real carriers often hop as small polarons."}}, "run_times": {"this_property": ["r²SCAN+U single point with band energies, 5 runs (40 atoms, 72 k-points, spin-polarised): from 58 s (bands at 50 k-points) to 9.8 min (bands at 320 k-points) on 16 vCPUs, summing to 24 min.", "BoltzTraP2, band interpolation and Boltzmann transport (40 atoms, 10 bands, 576 irreducible k-points): 8 s on 4 vCPUs (AMD EPYC).", "Together these used 6.4 vCPU-hours."]}}